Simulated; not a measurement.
{"formula": "CdFeCl4", "space_group": "I-4", "property": "refractive index and optical absorption", "method": {"name": "r²SCAN+U+rVV10 by independent particles, moved to HSE06's gap, without excitons, local fields, phonons or spin–orbit coupling", "program": "dft", "known_error": "We have no test on magnets, and in our tests on 54 other crystals with direct gaps over 1.2 eV, it missed the refractive index measured below the gap by 3% on average."}, "notes": ["In a magnet one shift for all transitions is crude, and those within an ion's own shell, which colour many such crystals, are missing.", "The onsets share the error of HSE06's gap. In our tests on 44 magnetic insulators of 3d metals, HSE06 missed the measured gap, mostly an edge of absorption, by 0.7 eV on average, and was usually too wide.", "The remaining notes are on the crystal's structure and ground state.", "In our tests on five chlorides and bromides, the gap in r²SCAN with a U was up to 1.5 eV too narrow.", "r²SCAN+U+rVV10 can choose the wrong magnetic order, or give one to a crystal that really has none."], "caution": "Some of these results are doubtful; see the notes after them.", "values": {"refractive_index_at_long_wavelengths": 1.77, "electronic_permittivity": 3.15, "refractive_index_at_589_nm": 1.81, "refractive_index_at_589_nm_by_polarisation": {"across c": 1.81, "along c": 1.82}, "birefringence_at_long_wavelengths": 0.007, "birefringence_at_589_nm": 0.007, "abbe_number": 29, "onset_of_direct_absorption_at_1_per_μm_eV": 3.59, "onset_above_band_gap_eV": 0.19, "onset_of_direct_absorption_at_10_per_μm_eV": 4.92, "direct_absorption_at_589_nm_per_μm": 0, "efficiency_of_an_ideal_solar_cell_0.5_μm_thick_by_direct_absorption_percent": 0.4}, "structure": {"cell": {"a": 5.308, "c": 11.422}, "sites": [["Cd", "2a", 0, 0, 0], ["Fe", "2c", 0, 0.5, 0.25], ["Cl", "8g", 0.2318, 0.2364, 0.3713]], "relaxed_in": "r²SCAN+U+rVV10 (U = 2.5 eV on Fe)", "starting_structure": "a calculated one from the Alexandria database"}, "ground_state": {"method": "r²SCAN+U+rVV10", "program": "dft", "energy_above_hull_meV_per_atom": 110, "magnetic_order": "antiferromagnetic"}, "notes_on_the_results": {"notes": ["Every transition is moved up by 0.59 eV, which makes the least direct gap 3.48 eV, as in HSE06. The band gap in HSE06 is 3.39 eV, and without phonons nothing is absorbed between the two.", "The transition across r²SCAN+U+rVV10's least direct gap is weak: its Kane energy 2|p|²/m is 0.06 eV, as a mean over polarisations (0.00 across c and 0.18 along c). The first transition at that point whose mean Kane energy is 1 eV or more lies 1.02 eV higher.", "Some polarisation reaches 1 per μm at 3.55 eV, but from 3.65 to 3.95 eV none does, and only at 4.02 eV do they all. By axis, it is first reached at 3.96 eV across c and 3.55 eV along c. In between, the strongest absorption falls back to 0.01 per μm, at 3.86 eV.", "Up to 10 eV, the mean ε₂, smoothed by 0.1 eV, has peaks of 0.30 at 4.1 eV, 2.3 at 6.5 eV, 2.5 at 7.9 eV and 4.0 at 9.6 eV.", "The order of its spins splits polarisations that the given structure makes alike, so the spread of the onsets is unsure, and the birefringence may owe something to that order.", "A weaker band lies below the main absorption, and the onset at 1 per μm may be either's."]}, "run_times": {"this_property": ["HSE06 single point with band energies (12 atoms, 24 k-points, bands at 5 k-points, spin-polarised): 2.6 min on 16 vCPUs (Intel Xeon).", "r²SCAN+U+rVV10 single point with independent-particle optics (12 atoms, 128 k-points, 64-point k-mesh for the optics, 132 bands, k·p interpolation between the k-points, spin-polarised): 2.0 min on 16 vCPUs (Intel Xeon).", "r²SCAN+U+rVV10 single point with independent-particle optics (12 atoms, 128 k-points, 1 k-point for the optics, 36 empty bands, spin-polarised): 2.3 min on 16 vCPUs (Intel Xeon).", "Together these used 1.9 vCPU-hours."]}}